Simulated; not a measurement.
{"formula": "Ga2Te5", "space_group": "I4/m", "property": "surface energy and band edges", "of": {"face": "(1 1 0)", "termination": "half a plane of Te, with Te at 0.82 Å and Te at 2.75 Å beneath it as cut"}, "method": {"name": "r²SCAN+rVV10 on a slab, with HSE06 for the band edges that are marked so", "program": "dft", "known_error": "In our tests on ten faces, ionisation energies were on average 0.4 eV off in HSE06 and 0.8 in r²SCAN, and up to 1.1 and 1.7 too low (MgO), and seven faces' affinities 0.3 and 0.4 eV off on average, and up to 0.9 and 1.2; the surface energy is untested."}, "notes": ["The band edges are the crystal's own, and leave out the face's states in the gap.", "The cut leaves half of one plane on each side, and a face that ends in a whole plane can have very different values.", "The cut breaks 5.1 Te–Te (3.03 Å) bonds per nm², for the two new faces together.", "The slab is bare and stoichiometric. A learned potential (PET-OMat) chose its cut and starting positions, from which r²SCAN+rVV10 relaxed it, with its middle held. A reconstruction may have been missed.", "The values leave out spin–orbit coupling.", "The remaining notes are on the crystal's structure and ground state.", "Without spin–orbit coupling, a narrow gap in r²SCAN+rVV10 of a compound of Sb, Te, Hg or Tl can be too wide as well as too narrow."], "caution": "The crystal's structure or ground state is in some doubt; see the notes after the results.", "values": {"surface_energy_J_per_m2": 0.35, "ionisation_energy_eV": 5.24, "electron_affinity_eV": 4.06, "ionisation_energy_hse06_eV": 5.39, "electron_affinity_hse06_eV": 3.87, "gap_at_face_eV": 1.04, "filled_surface_states_above_valence_top_eV": 0.14, "tensile_surface_stress_averaged_over_directions_N_per_m": 0.0, "outer_atoms_move_out_from_slab_middle_A": {"Te": -0.59}}, "structure": {"cell": {"a": 8.011, "c": 6.86}, "sites": [["Ga", "4d", 0, 0.5, 0.25], ["Te", "2a", 0, 0, 0], ["Te", "8h", 0.1851, 0.33, 0]], "relaxed_in": "r²SCAN+rVV10", "starting_structure": "a calculated one from the Materials Project", "slab": {"atoms": 56, "thickness_A": 22.7, "surface_cell": {"a": 6.62, "b": 11.75, "gamma": 92.4}}}, "ground_state": {"method": "r²SCAN+rVV10", "program": "dft", "energy_above_hull_meV_per_atom": 0, "magnetic_order": "none"}, "notes_on_the_results": {"notes": ["The remaining notes are on the crystal's structure and ground state.", "Only estimates put some other structures of this formula higher, so one may still be lower. They rest on stored DFT results in the DFT code's r²SCAN, shifted by a fit to the scale of the DFT code's r²SCAN+rVV10. Only the shift depends on structures that a learned potential relaxed."]}, "run_times": {"this_property": ["The learned potential PET-OMat, first guess at the structure, which DFT may not use (7 atoms): 14 s on 4 vCPUs (AMD EPYC).", "The learned potential PET-OMat, screening and relaxations of candidate slabs, 3 runs (at most 128 atoms): from 40 s (1 face) to 4.7 min (13 faces) on 16 vCPUs (AMD EPYC), summing to 6.2 min.", "r²SCAN+rVV10 relaxation in a fixed cell, 6 runs (cell with vacuum): from 2.4 min (21 atoms, 9 k-points, 5 steps) to 11 min (42 atoms, 6 k-points, 6 steps) on 16 vCPUs, summing to 35 min.", "r²SCAN+rVV10 single point, 8 runs: from 10 s (14 atoms, 40 k-points) to 4.0 min (56 atoms, 8 k-points, cell with vacuum) on 16 vCPUs, summing to 12 min.", "r²SCAN+rVV10 single point, 4 runs: from 10 s (7 atoms, 54 k-points) to 88 s (28 atoms, 4 k-points, cell with vacuum) on 4 vCPUs (Intel Xeon), summing to 3.2 min.", "r²SCAN+rVV10 single point with band energies, 3 runs (cell with vacuum): from 62 s (28 atoms, 16 k-points, bands at 20 k-points) to 5.7 min (56 atoms, 8 k-points, bands at 17 k-points) on 16 vCPUs, summing to 9.2 min.", "r²SCAN+rVV10 single point with band energies, 2 runs (7 atoms, bands at 1 k-point): 10 s (32 k-points) and 11 s (4×4×4 k-mesh) on 4 vCPUs (Intel Xeon).", "HSE06 single point with band energies (7 atoms, 4×4×4 k-mesh, bands at 4 k-points): 77 s on 16 vCPUs (AMD EPYC).", "HSE06 single point, 3 runs (4 k-points, cell with vacuum): from 5.2 min (21 atoms) to 46 min (42 atoms) on 16 vCPUs, summing to 63 min.", "Together these used 34 vCPU-hours.", "These runs were for 3 cuts of its faces together."]}}